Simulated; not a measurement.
{"formula": "La4MgRu2", "space_group": "P1", "property": "relaxed structure and formation energy", "method": {"name": "r²SCAN", "program": "dft", "known_error": "On alloys and other crystals with few anions or none in our tests, it missed measured formation enthalpies by 0.05 eV per atom and volumes by 1.5% on average. Its competing phases and elements may have used any of our builds. Put on one zero, their energies agreed within 0.13 meV per atom in nine of ten, but about one magnetic run in fifty ended in another state."}, "notes": ["DFT took every step of the relaxation. No distortion of lower symmetry was looked for, except any that an order of spins or orbitals brings, so the crystal may be unstable against one.", "The hull is built from a list of measured and predicted phases of these elements, in the same method. Most of those were relaxed by a learned potential and then loosely by DFT, which in a few left the potential's cell as it was.", "In our tests the cohesive energies of 22 transition metals missed by 0.4 eV per atom on average, and a compound carries its elements' errors in proportion.", "The states at the Fermi level are averaged over about 0.1 eV.", "A label such as La1 counts that element's sites, in the structure's order.", "The formation energy is relative to double hcp La, hcp Mg and hcp Ru.", "Our list of phases has no other structure of this formula, so none was compared."], "caution": "Some of these results are doubtful; see the notes after them.", "structure": {"cell": {"a": 6.916, "b": 7.747, "c": 8.298, "alpha": 99.98, "beta": 96.77, "gamma": 104.66}, "sites": [["La", "1a", 0, 0, 0], ["La", "1a", 0.0004, 0.5292, 0.9569], ["La", "1a", 0.1793, 0.4544, 0.4128], ["La", "1a", 0.2158, 0.998, 0.4429], ["La", "1a", 0.5477, 0.7469, 0.1708], ["La", "1a", 0.6327, 0.2872, 0.1891], ["La", "1a", 0.7533, 0.1621, 0.6071], ["La", "1a", 0.7966, 0.6868, 0.573], ["Mg", "1a", 0.3675, 0.3389, 0.8081], ["Mg", "1a", 0.4157, 0.8224, 0.7829], ["Ru", "1a", 0.5094, 0.366, 0.5225], ["Ru", "1a", 0.6911, 0.6397, 0.8808], ["Ru", "1a", 0.8889, 0.0655, 0.3134], ["Ru", "1a", 0.9236, 0.6747, 0.2339]], "relaxed_in": "r²SCAN", "before_relaxation": {"source": "a calculated one from the Alexandria database", "space_group": "P1", "cell": {"a": 7.042, "b": 7.708, "c": 8.239, "alpha": 100.59, "beta": 95.9, "gamma": 105}, "sites": [["La", "1a", 0, 0, 0], ["La", "1a", 0.0221, 0.5346, 0.9575], ["La", "1a", 0.1711, 0.4492, 0.4049], ["La", "1a", 0.2161, 0.9924, 0.4438], ["La", "1a", 0.5524, 0.7477, 0.173], ["La", "1a", 0.6329, 0.2834, 0.1834], ["La", "1a", 0.748, 0.1676, 0.6137], ["La", "1a", 0.7952, 0.6813, 0.574], ["Mg", "1a", 0.3623, 0.3284, 0.8107], ["Mg", "1a", 0.4234, 0.8142, 0.7805], ["Ru", "1a", 0.4964, 0.3559, 0.5195], ["Ru", "1a", 0.694, 0.6231, 0.8779], ["Ru", "1a", 0.8839, 0.0673, 0.3098], ["Ru", "1a", 0.9209, 0.6719, 0.2423]]}}, "values": {"formation_energy_eV_per_atom": -0.191, "energy_above_hull_meV_per_atom": 99, "cohesive_energy_eV_per_atom": 4.48, "band_gap_eV": 0.0, "states_at_fermi_level_per_eV_per_atom": 0.69, "unenhanced_sommerfeld_coefficient_mJ_per_K2_per_mol_of_atoms": 1.62, "density_g_per_cm3": 6.22, "volume_Å3_per_atom": 29.82, "magnetic_order": "none", "dimensions_of_bonding": 3, "is_polar": true, "nearest_neighbours_Å": {"La–Ru": 2.55, "Mg–Ru": 2.69}, "neighbours": {"La1": "3 Ru (1 at 2.80, 1 at 2.98 and 1 at 3.41 Å, the nearest two 95° apart), 8 La at 3.60 to 4.27 Å and 3 Mg (1 at 3.86, 1 at 3.97 and 1 at 4.01 Å)", "La2": "2 Ru at 2.55 and 2.56 Å (75° apart), 2 Mg at 3.49 and 3.78 Å and 6 La at 3.60 to 4.02 Å", "La3": "3 Ru (1 at 2.65, 1 at 3.08 and 1 at 3.17 Å), 10 La at 3.66 to 4.27 Å and 2 Mg at 3.69 and 3.72 Å", "La4": "3 Ru (1 at 2.60, 1 at 2.91 and 1 at 2.96 Å), 2 Mg at 3.51 and 3.62 Å and 8 La at 3.62 to 4.19 Å", "La5": "3 Ru (1 at 2.78, 1 at 2.80 and 1 at 2.91 Å), 2 Mg at 3.43 and 3.80 Å and 7 La at 3.73 to 4.05 Å", "La6": "3 Ru (1 at 2.98, 1 at 3.00 and 1 at 3.10 Å), 1 Mg at 3.60 Å and 5 La at 3.70 to 3.87 Å", "La7": "2 Ru at 2.70 and 2.76 Å (102° apart), 8 La at 3.60 to 4.06 Å and 2 Mg at 3.68 and 3.73 Å", "La8": "3 Ru (1 at 2.69, 1 at 2.80 and 1 at 3.04 Å), 1 Mg at 3.59 Å and 7 La at 3.67 to 3.87 Å", "Mg1": "2 Ru at 2.69 and 2.71 Å (74° apart) and 3 La (1 at 3.49, 1 at 3.51 and 1 at 3.60 Å)", "Mg2": "1 Ru at 2.77 Å and 6 La at 3.43 to 3.78 Å", "Ru1": "5 La at 2.65 to 3.00 Å, 1 Mg at 2.69 Å and 1 Ru at 3.24 Å", "Ru2": "4 La at 2.55 to 2.98 Å, 2 Mg at 2.71 and 2.77 Å and 2 Ru at 3.10 and 3.24 Å", "Ru3": "6 La at 2.60 to 3.08 Å and 1 Ru at 3.06 Å", "Ru4": "7 La at 2.56 to 3.41 Å and 2 Ru at 3.06 and 3.10 Å"}, "shortest_distances_of_other_pairs_Å": {"Mg–Mg": 3.72}, "lowest_mixture_of_other_formulas": [{"formula": "La2Ru", "space_group": "Pnma", "share_of_atoms": 0.6, "formation_energy_eV_per_atom": -0.319, "structure_is_from": "OQMD"}, {"formula": "La5Mg2Ru3", "space_group": "I2_13", "share_of_atoms": 0.286, "formation_energy_eV_per_atom": -0.284, "structure_is_by_analogy": true}, {"formula": "LaMg3", "space_group": "Fm-3m", "share_of_atoms": 0.114, "formation_energy_eV_per_atom": -0.152, "structure_is_from": "the Materials Project"}], "energy_above_that_mixture_meV_per_atom": 99, "lower_form_from_a_second_start": {"space_group": "P1", "cell": {"a": 6.76, "b": 7.898, "c": 8.425, "alpha": 102.31, "beta": 97.35, "gamma": 106.68}, "sites": [["La", "1a", 0, 0, 0], ["La", "1a", -0.0153, 0.5202, 0.9323], ["La", "1a", 0.2497, 0.43, 0.4252], ["La", "1a", 0.2924, 0.9483, 0.3923], ["La", "1a", 0.5665, 0.6754, 0.1006], ["La", "1a", 0.6829, 0.2488, 0.2016], ["La", "1a", 0.8256, 0.1268, 0.6001], ["La", "1a", 0.8478, 0.6803, 0.5506], ["Mg", "1a", 0.3867, 0.2687, 0.7896], ["Mg", "1a", 0.4138, 0.8656, 0.7972], ["Ru", "1a", 0.5821, 0.3345, 0.5301], ["Ru", "1a", 0.6245, 0.6272, 0.8147], ["Ru", "1a", 0.9266, 0.0107, 0.2887], ["Ru", "1a", 0.9957, 0.6302, 0.2504]]}}, "notes_on_the_results": {"notes": ["Started from a learned potential's guess instead, DFT relaxes the crystal into another form, with space group P1 and 29.45 Å³ per atom, which is 21 meV per atom lower, and which the energy above the hull doesn't count.", "Neighbours in that form: La1 has 2 Ru at 2.53 and 3.21 Å (96° apart), 6 La at 3.62 to 3.90 Å and 3 Mg (1 at 3.74, 1 at 3.75 and 1 at 3.85 Å). La2 and La7 have 2 Ru at 2.62 to 2.92 Å (97 to 101° apart), 6 La at 3.50 to 3.85 Å and 3 Mg at 3.67 to 3.96 Å [more Ru from 3.78 Å]. La3 has 4 Ru (1 at 2.67 and 3 at 3.09 to 3.61 Å), 2 Mg at 3.68 and 3.90 Å and 5 La at 3.76 to 3.91 Å. La4 has 3 Ru (1 at 2.64, 1 at 2.73 and 1 at 2.99 Å), 6 La at 3.53 to 3.91 Å and 2 Mg at 3.60 and 3.64 Å. La5 has 3 Ru (1 at 2.46, 1 at 3.00 and 1 at 3.16 Å), 2 Mg at 3.42 and 3.47 Å and 6 La at 3.62 to 4.00 Å. La6 has 3 Ru (1 at 2.92, 1 at 2.97 and 1 at 3.05 Å), 7 La at 3.64 to 3.91 Å and 2 Mg at 3.84 and 3.86 Å. La8 has 3 Ru (1 at 2.76, 1 at 2.83 and 1 at 2.88 Å), 8 La at 3.51 to 4.00 Å and 1 Mg at 3.82 Å [1 more Ru at 3.73 Å]. Mg1 has 2 Ru at 2.76 and 2.77 Å (63° apart), 1 Mg at 3.25 Å and 1 La at 3.47 Å. Mg2 has 1 Ru at 2.68 Å, 1 Mg at 3.25 Å and 1 La at 3.42 Å. Ru1 has 5 La at 2.67 to 2.99 Å, 1 Mg at 2.76 Å and 1 Ru at 2.87 Å. Ru2 has 5 La (1 at 2.46, 3 at 2.88 to 3.21 and 1 at 3.61 Å), 2 Mg at 2.68 and 2.77 Å and 1 Ru at 2.87 Å. Ru3 and Ru4 have 6 La at 2.53 to 3.26 Å and 1 Ru at 3.13 Å.", "The other values and the later notes are of the crystal, and not of that form.", "No lower state came from starting with parallel spins."]}, "run_times": {"relaxation_and_ground_state": ["The learned potential PET-MAD, first guess at the structure, which DFT may not use (14 atoms): 15 s on 4 vCPUs (AMD EPYC).", "r²SCAN single point, 10 runs (14 atoms): from 12 s (96 k-points, light settings) to 53 s (96 k-points, spin-polarised, light settings) on 16 vCPUs, summing to 5.8 min.", "r²SCAN relaxation, 3 runs (14 atoms): from 51 s (96 k-points, 9 steps) to 2.8 min (120 k-points, 14 steps) on 16 vCPUs, summing to 5.8 min.", "r²SCAN single point with band energies (14 atoms, 120 k-points, bands at 314 k-points): 1.9 min on 16 vCPUs (Intel Xeon).", "Together these used 3.6 vCPU-hours."]}}